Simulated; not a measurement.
{"formula": "V2WFe", "space_group": "Pmma", "property": "orbital make-up of the electronic states", "method": {"name": "r²SCAN, with Löwdin's projections of the states", "program": "our DFT code", "known_error": "In our tests on 61 crystals, our DFT code and VASP agreed within 0.05 eV on a centre and 1 point on a share nine times in ten, but another choice of orbitals often changes a share by 10 to 60% of itself, and typically moves a centre by 0.1 eV, or by 0.3 for an early metal's d and 0.7 for a metal's p."}, "notes": ["Our DFT code projects the states on free atoms' orbitals, made orthogonal by Löwdin's method, and our own script averages over energy, so counts and shares are approximate.", "A shell's centre is the mean energy of the middle 80% of its filled states, over all its element's atoms, and its marks are the means around their 10% and 90% points. Its count includes its share of the bonds, so a formally empty shell has one too.", "Energies are from the Fermi level, and states are counted down to −12 eV, or −17 for V 3d and W 5d. A shell may have gaps between its marks, so its centre is a mean and needn't be a level. Weight in a distant band can pull a mark far out, and the centre too.", "Densities of states are of both spins, and are converged to about 5%, except beside narrow peaks and in dips. Those at the Fermi level are averaged over about 0.1 eV, so beside a steep edge they take in its tail.", "The rest of the states lies in shells that aren't named, such as most elements' outer s, or in no orbital, as between the atoms. Most metals' empty p shells aren't projected on, so their neighbours' counts and shares take in part of that weight.", "These states are calculated without spin–orbit coupling, which would split W 5d.", "The remaining notes are on the crystal's structure and ground state.", "r²SCAN puts the magnetic metals Cr, Fe and Co too low in energy beside many of their compounds, so one that has been made can seem unstable, most of all where that element is among its competing phases.", "r²SCAN can give a metal moments that are too large, or that the real one lacks, and can choose the wrong order."], "values": {"filled_shells": {"V 3d": {"electrons_per_atom": 3.9, "centre_eV": -2.02, "lower_mark_eV": -4.1, "upper_mark_eV": -0.6}, "W 5d": {"electrons_per_atom": 5.1, "centre_eV": -2.47, "lower_mark_eV": -4.4, "upper_mark_eV": -0.8}, "Fe 3d": {"electrons_per_atom": 6.7, "centre_eV": -2.77, "lower_mark_eV": -4.2, "upper_mark_eV": -1.0}}, "states_at_the_fermi_level_per_eV_per_atom": 0.69, "mean_states_per_eV_per_atom_in_ranges_from_the_fermi_level": {"−1.5 to 0 eV": 1.09, "−0.3 to 0 eV": 0.64, "0 to 0.3 eV": 0.79, "0 to 1.5 eV": 0.97}, "shares_at_the_fermi_level_percent": {"V 3d": 54, "Fe 3d": 18, "W 5d": 12, "the rest": 16}, "states_at_the_fermi_level_per_eV_per_atom_of_its_element": {"V 3d": 0.75, "W 5d": 0.34, "Fe 3d": 0.49}}, "structure": {"cell": {"a": 4.242, "b": 3.025, "c": 8.441}, "sites": [["V", "2e", 0.25, 0, 0.1168], ["V", "2e", 0.25, 0, 0.6291], ["W", "2f", 0.25, 0.5, 0.3686], ["Fe", "2f", 0.25, 0.5, 0.879]], "relaxed_in": "r²SCAN", "starting_structure": "a calculated one from the Alexandria database"}, "ground_state": {"method": "r²SCAN", "program": "our DFT code", "energy_above_hull_meV_per_atom": 65, "magnetic_order": "ferrimagnetic"}, "notes_on_the_results": {"notes": ["Within 1.5 eV of the Fermi level the density of states, per eV and atom and averaged over about 0.1 eV, is highest (1.49) at −1.15 eV. Within 1.5 eV of the Fermi level it is lowest (0.60) at −0.30 eV."]}, "run_times": {"this_property": ["Our DFT code, r²SCAN single point with density of states (8 atoms, 540 k-points, 2,816-point k-mesh for the density of states, spin-polarised): 94 s on 16 vCPUs (Intel Xeon)."]}}